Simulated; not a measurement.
{"formula": "CdSnP2", "space_group": "I-42d", "property": "point defect", "of": {"defect": "Cd vacancy"}, "method": {"name": "r²SCAN+rVV10 supercell at one k-point, searched from several starting structures in PBEsol, corrected for its size, and set against HSE06's band edges", "program": "VASP 6.6.1, with our DFT code for the band edges and the permittivity, and pydefect 0.10.1 for the correction", "known_error": "This sort of defect wasn't checked systematically, but donors' levels deeper than 0.1 eV were 0.4 eV from measured ones on average, and anion vacancies' 0.6 eV; formation energies were 0.5 eV off for Schottky and Frenkel pairs, nearly all in halides, and a like calculation of neutral oxygen vacancies was 0.8 eV off."}, "notes": ["Charges from +2 to −2 were calculated, in a supercell of 48 atoms whose images lie 11.0 Å apart. There, at one mean-value k-point, away from Γ, VASP relaxed 24 defect structures with PBEsol, and then, with r²SCAN+rVV10, the best at each charge that the defect held. A relaxation stops, often at its first step in the second functional, once it is predicted to gain under 4 meV more in the first or 8 meV in the second, and that gain is counted. One that runs out of steps may have up to 50 meV left. The size correction (after Kumagai and Oba) uses a static permittivity of 13.2 to 13.4 by axis."], "caution": "Some of these results are doubtful; see the notes after them.", "values": {"host_band_gap_eV": 1.2, "stable_charges": [2, 1, -2], "further_charges_may_be_stable": true, "transition_levels": [{"charges": "+2/+1", "above_valence_band_eV": 0.29, "below_conduction_band_eV": 0.91}, {"charges": "+1/-2", "above_valence_band_eV": 0.48, "below_conduction_band_eV": 0.72}], "formation_energy_with_fermi_level_at_valence_band_top_eV": {"+2": 1.66, "+1": 1.95, "0": 2.49, "-2": 3.4}, "formation_energy_with_fermi_level_in_mid_gap_eV": 2.2, "growth_for_these_energies": {"favours_the_defect": "most", "chemical_potentials_from_elements_at_0_K_eV": {"Cd": -0.46}, "in_equilibrium_with": ["solid SnP₂ (structure by analogy)"]}, "opposite_growth": {"chemical_potentials_from_elements_at_0_K_eV": {"Cd": 0.0}, "in_equilibrium_with": ["elemental Cd"], "adds_to_formation_energy_eV": 0.46}, "unpaired_electrons": {"+2": 0, "+1": 1, "-2": 0}, "capture_of_a_carrier": {"charge_before": 1, "captures": "electron", "zero_phonon_line_eV": 0.67, "relaxation_energy_eV": 0.21, "mean_phonon_energy_meV": 21, "huang_rhys_factor": 9.9, "classical_barrier_to_nonradiative_capture_eV": 0.26, "emission_peak_if_radiative_eV": 0.46, "emission_width_at_300_K_eV": 0.25}}, "structure": {"cell": {"a": 5.91, "c": 11.553}, "sites": [["Cd", "4a", 0, 0, 0], ["Sn", "4b", 0, 0, 0.5], ["P", "8d", 0.2571, 0.25, 0.125]], "relaxed_in": "r²SCAN+rVV10", "starting_structure": "a calculated one from the Materials Project"}, "ground_state": {"method": "r²SCAN+rVV10", "program": "our DFT code", "energy_above_hull_meV_per_atom": 0, "magnetic_order": "none"}, "notes_on_the_results": {"notes": ["Aligned by the mean electrostatic potential, HSE06's valence-band top lies 0.24 eV below r²SCAN+rVV10's, and its conduction-band bottom 0.15 eV above r²SCAN+rVV10's, whose gap is 0.81 eV with the supercell's settings. These values leave out spin–orbit coupling, which hardly changes the ground state's gap. Unless it is said below, a deep level stays put while those edges move, so its depth changes by that edge's shift.", "The level (+1/−2) takes more than one electron at once (negative U), and there the charge 0 lies 0.05 eV higher and −1 lies 0.36 eV higher by a hydrogen-like estimate.", "At a charge of −2, its 4 nearest P (at first 2.56 Å away) move about 0.3 Å inwards. At a charge of +1, with one unpaired electron and 64% of the atoms' spin on two Sn and two P, one P atom nearby moves 2.6 Å, into the empty site, and then has 3 P at 2.27 to 2.33 Å. At a charge of +2, one P atom nearby moves 2.6 Å, into the empty site, and then has 3 P at 2.27 to 2.33 Å.", "At a charge of +1 the defect can capture an electron from the conduction-band bottom, which frees 0.67 eV. The atoms then move, by 4.2 amu^½ Å in mass-weighted distance, and give 0.21 eV to phonons, so the emission peaks at 0.46 eV. Of that relaxation, 0.03 eV is the correction for the cell's size, mostly for the ions' polarisation beyond it. The motion and its forces are only those within the cell. By the forces that set off that motion, the phonons' mean energy is 21 meV, and so the Huang–Rhys factor is 9.9. That makes the band 0.15 eV wide at half its height in the cold, and 0.25 eV at 300 K. The two states' parabolas cross 0.26 eV up, which is the classical barrier to capture without light. Any error in HSE06's gap passes into these energies. This capture is at the level (+1/0), 0.53 eV above the valence-band top and 0.67 eV below the conduction-band bottom. That isn't among the levels above, since the state at a charge of 0 misses being stable by 0.05 eV where it comes nearest. In that state, one P atom nearby moves 2.6 Å, into the empty site, and then has 3 P at 2.28 to 2.31 Å. Stiff modes rule the phonons' mean energy, so the Huang–Rhys factor is a lower bound. In our tests in GaN, this method's emission peaks were 0.15 to 0.9 eV too low.", "At a charge of 0 or above, the vacancy's holes can bond the anions around it in many ways. So further starting structures brought those anions together, or moved one towards the empty site. The most promising new structures, if any, were also relaxed in r²SCAN+rVV10, and count where it finds them clearly lower. A still lower one isn't ruled out. That near the valence-band top, and at so high a charge, (+2/+1) may not lie in the gap at all, given the error of the correction for the cell's size.", "With the Fermi level at the valence-band top, Sn on Cd's site and a distant vacancy of Sn together cost 0.9 eV less, so there this vacancy may turn into such a pair.", "At a charge of +1 and +2 it has in effect become P on Cd's site beside a vacancy of P. No barrier to that change was calculated, so a plain vacancy may persist, with other levels. Only the nearest neighbours are listed, so longer bonds may be left out.", "The remaining notes are on the crystal's structure and ground state.", "At its size, the gap in r²SCAN+rVV10 is typically 20 to 40% too narrow, by our tests, and can be under half the real one."]}, "run_times": {"this_property": ["Our DFT code, r²SCAN single point, 2 runs (8 atoms): 8 s (75 k-points) and 13 s (200 k-points) on 4 vCPUs (AMD EPYC).", "Our DFT code, r²SCAN single point with band energies, 3 runs (8 atoms): from 8 s (5×5×5 k-mesh, bands at 4 k-points) to 20 s (147 k-points, bands at 70 k-points) on 4 vCPUs (AMD EPYC), summing to 37 s.", "Our DFT code, HSE06 single point (8 atoms, 75 k-points): 27 s on 16 vCPUs (AMD EPYC).", "Our DFT code, r²SCAN DFPT Γ-point phonons, permittivity and Born charges with their ground state (8 atoms, 147 k-points, further k-points of its own for the field's response): 46 s on 16 vCPUs (AMD EPYC).", "pydefect, finite-size charge corrections, 24 runs: 2 to 3 s each on 4 vCPUs (AMD EPYC), summing to 55 s.", "Its runs, timed or not, include those on the perfect crystal, and any on an element, but not those behind its hull of competing phases."]}}